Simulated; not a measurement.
{"material": "amorphous SiO₂/largely crystalline HfO₂ with an oxide layer of 50% In and 50% Th", "family": "dipole layers between amorphous silica and largely crystalline hafnia", "design": {"dopant": "Th", "codopant": "In", "share": 50}, "added_cations_1e14_per_cm2": {"In": 3.63, "Th": 3.63}, "method": "Learned potentials made this structure. NEP89 quenched the two films, and PET-MAD relaxed them, and then, with every mass set to 25 u, melted the middle of the stack at 5000 K, held it at 3200 K for 4.5 ps, cooled it to 1400 K in 9 ps and then to 100 K, and relaxed it. r²SCAN at 500 eV (PAW, Γ point, dipole correction) then relaxed it for up to 12 steps, towards 0.12 eV/Å. Atoms tagged 0 stayed where the potentials put them, and those tagged 2 moved as one body. The undoped stacks' and crystalline oxides' values were calculated beforehand in the DFT code, with the same PAW files. A threshold shift is the vacuum step of a blank, which is the same stack with a layer of HfO₂, less this stack's.", "check_against_measurements": "This method missed its check: for six elements, differences between mean shifts were 0.32 V off, where 0.25 was allowed and predicting no change gives 0.44. That supports a large change's direction, and not its size. The other quantities are unchecked. No measured shift was compared for In. No measured shift was compared for Th.", "limits": "There is no silicon channel, gate metal or fixed charge, and the layer was put at the interface by hand. The potentials have no explicit long-range electrostatics. PET-MAD's energies favour large dipoles more than r²SCAN's do, so it probably exaggerates differences between layers. The slab's free faces can set its gap. The melt's height is fixed by an assumed volume for each oxide, which the added thickness mostly repeats.", "note": "This is one small glass. Its step scatters from glass to glass by 0.6 to 1.2 V, depending on the layer, so only the mean of many is a prediction. A state's shares are as the DFT code divides it among the atoms, and another division would give other shares.", "zero_of_the_shifts": "The blank only adds HfO₂ to HfO₂, which should shift nothing, yet its vacuum step lies 0.26 ± 0.05 V from that of the stack with no layer, for an unknown cause. So the zero of these shifts is unsure by about that much, and those from the blank were mostly more negative than the measured ones. This layer's mean shift is negative from the blank and positive from the stack with no layer, so the calculation doesn't show which way it moves a threshold.", "threshold_shift_of_all_cells_V": {"mean": -0.2, "standard_error": 0.065, "cells": 126, "mean_from_the_stack_with_no_layer": 0.063}, "r2SCAN": {"vacuum_step_hafnia_less_silica_eV": -2.185, "slab_gap_eV": 2.837, "highest_filled_state_shares": {"O": 0.95, "Si": 0.04, "Hf": 0.0, "In": 0.01, "Th": 0.0}, "lowest_empty_state_shares": {"O": 0.5, "Si": 0.0, "Hf": 0.23, "In": 0.26, "Th": 0.02}, "threshold_shift_V": 0.665, "largest_force_left_eV_per_angstrom": 0.079, "dopants": {"In": {"effective_coordination_number": 4.48, "oxygen_bond_angstrom": 2.101, "share_of_its_oxygens_on_Si": 0.25, "share_of_its_oxygens_on_Hf": 0.75}, "Th": {"effective_coordination_number": 5.94, "oxygen_bond_angstrom": 2.34, "share_of_its_oxygens_on_Si": 0.25, "share_of_its_oxygens_on_Hf": 0.8}}, "Si_O_Si_bridges": 43, "oxygens_on_one_Si": 10, "O_O_bonds": 0}, "structure_from_the_learned_potentials": {"cell_angstrom": [10.5, 10.5, 29.0], "elements": "O Si O Si O O O Si O O Si Si O O Si Si O Si O Si O O O O O O Si O O Si Si O Si O O O O O O O O O Si O Si Si Si Si O O O O O O O O Si Si O O O O Si Si O O Si O O O O Si O O Hf O Hf O O O O O O O Hf Hf O Hf O O O O O O O O O O O Hf O Hf O O O Hf Hf O Hf O Hf O O O O Hf O O O O O Hf Hf Hf O Hf O Hf O O O O O Hf Hf O Hf Hf Hf O Hf O Hf O O In Th Th In O O O O In Th O O O O O O O O O Th In", "tags": "1001101011100111000101100011100111001000000110010111100010001011001111101211211111111112221221112222222121112221222121212221111122212112222111221111111111111111111111", "positions_angstrom": [[4.176, 9.289, 11.99], [8.084, 5.656, 6.58], [2.458, 1.23, 7.776], [9.287, 3.181, 11.093], [4.245, 6.136, 9.875], [4.621, 7.228, 5.485], [2.198, 2.882, 9.921], [8.967, 0.831, 7.164], [9.433, 9.034, 11.704], [5.911, 8.174, 10.36], [1.543, 2.129, 11.207], [7.81, 8.662, 6.782], [7.625, 8.585, 8.415], [8.773, 6.228, 10.956], [4.693, 5.511, 11.28], [6.671, 9.275, 9.498], [8.011, 5.58, 8.209], [2.859, 3.557, 5.747], [8.404, 7.239, 6.253], [8.022, 9.727, 12.1], [5.014, 1.647, 7.223], [0.453, 6.464, 12.657], [9.984, 3.248, 18.438], [6.356, 9.006, 6.15], [0.539, 3.223, 7.945], [4.599, 8.04, 7.949], [6.205, 2.83, 11.114], [9.342, 4.055, 9.743], [6.761, 8.834, 12.726], [5.016, 5.669, 5.899], [3.93, 6.607, 8.375], [7.494, 10.202, 10.582], [1.26, 7.427, 9.228], [5.172, 6.732, 12.286], [9.648, 1.973, 6.216], [4.716, 5.544, 7.477], [1.614, 9.158, 12.672], [10.43, 6.488, 8.933], [6.643, 5.344, 5.815], [5.637, 10.237, 8.738], [2.336, 6.854, 8.133], [2.965, 3.714, 7.359], [6.07, 1.26, 8.37], [5.893, 4.418, 11.121], [5.465, 8.266, 11.902], [10.417, 3.417, 6.426], [4.815, 8.59, 6.419], [2.837, 10.165, 12.283], [9.85, 0.458, 8.459], [8.327, 0.438, 13.083], [4.083, 3.142, 14.434], [2.112, 0.573, 11.116], [1.882, 7.291, 10.785], [3.967, 4.629, 5.152], [7.546, 1.38, 7.723], [0.984, 8.976, 9.024], [4.508, 1.784, 13.664], [3.644, 0.997, 6.634], [3.87, 9.921, 6.204], [9.304, 4.615, 6.195], [3.462, 4.801, 11.982], [1.226, 3.705, 5.444], [9.123, 5.639, 9.424], [9.454, 5.807, 12.399], [8.76, 9.914, 6.377], [3.258, 1.998, 5.388], [1.666, 7.531, 12.381], [5.338, 2.059, 12.281], [5.872, 2.21, 9.666], [3.584, 5.63, 15.717], [1.723, 2.798, 12.626], [2.073, 2.758, 8.311], [4.186, 2.176, 17.319], [3.129, 8.93, 22.026], [6.645, 1.748, 19.509], [8.347, 7.831, 20.244], [1.377, 7.816, 22.311], [2.975, 7.419, 17.908], [2.755, 4.312, 18.438], [10.281, 9.992, 16.154], [5.8, 0.171, 18.776], [8.373, 8.158, 15.547], [5.083, 5.559, 18.854], [10.122, 9.672, 19.024], [2.799, 7.593, 15.794], [0.975, 4.106, 17.32], [2.542, 9.696, 15.95], [10.128, 10.403, 23.414], [8.376, 4.0, 23.84], [4.875, 4.0, 23.848], [0.554, 5.626, 19.125], [8.379, 1.194, 23.789], [1.38, 9.254, 23.838], [1.46, 2.063, 17.509], [9.747, 4.191, 12.292], [8.101, 5.359, 19.535], [10.127, 8.93, 22.025], [8.376, 9.252, 23.84], [4.877, 6.443, 23.791], [3.129, 5.15, 23.416], [10.124, 1.153, 21.83], [3.129, 10.399, 23.417], [1.374, 6.444, 23.783], [4.707, 7.713, 20.183], [1.373, 1.196, 23.787], [9.683, 4.433, 20.006], [10.181, 7.691, 19.443], [6.759, 7.957, 17.99], [6.628, 10.401, 23.416], [3.13, 3.68, 22.025], [8.376, 2.565, 22.314], [8.454, 1.049, 18.138], [6.623, 3.681, 22.027], [3.129, 1.153, 21.834], [4.878, 9.251, 23.844], [6.535, 7.664, 16.064], [6.622, 6.404, 21.834], [3.198, 0.76, 13.444], [6.625, 8.932, 22.024], [1.63, 7.836, 20.196], [10.127, 6.402, 21.83], [8.376, 7.816, 22.314], [6.626, 5.149, 23.418], [3.065, 2.226, 19.081], [4.814, 2.488, 20.141], [8.792, 9.538, 17.256], [4.727, 8.33, 15.665], [9.522, 6.489, 15.671], [1.38, 4.002, 23.84], [3.129, 6.403, 21.833], [4.881, 1.194, 23.793], [1.298, 2.439, 20.197], [8.379, 6.441, 23.784], [8.424, 2.964, 16.95], [6.623, 6.735, 19.576], [10.128, 3.678, 22.025], [4.877, 7.813, 22.315], [1.379, 2.564, 22.313], [10.128, 5.15, 23.413], [9.405, 1.865, 15.581], [3.219, 6.121, 19.346], [9.493, 4.708, 16.569], [4.876, 2.563, 22.317], [6.626, 1.155, 21.833], [6.947, 2.952, 15.568], [10.233, 10.069, 10.141], [5.16, 4.147, 16.557], [2.354, 4.68, 13.83], [3.237, 9.146, 19.799], [6.684, 5.749, 16.115], [0.983, 6.556, 15.695], [7.016, 10.113, 16.291], [3.008, 0.247, 18.733], [7.496, 1.058, 14.764], [4.714, 10.496, 16.823], [5.374, 0.875, 14.68], [8.494, 2.578, 20.299], [6.758, 3.187, 18.144], [8.772, 6.101, 13.813], [10.382, 1.936, 10.983], [7.798, 2.64, 11.388], [2.673, 7.11, 13.599], [9.582, 7.547, 17.606], [1.265, 3.533, 15.46], [1.071, 1.046, 15.519], [10.14, 1.204, 19.537]]}, "structure_after_r2SCAN": {"cell_angstrom": [10.5, 10.5, 29.0], "elements": "O Si O Si O O O Si O O Si Si O O Si Si O Si O Si O O O O O O Si O O Si Si O Si O O O O O O O O O Si O Si Si Si Si O O O O O O O O Si Si O O O O Si Si O O Si O O O O Si O O Hf O Hf O O O O O O O Hf Hf O Hf O O O O O O O O O O O Hf O Hf O O O Hf Hf O Hf O Hf O O O O Hf O O O O O Hf Hf Hf O Hf O Hf O O O O O Hf Hf O Hf Hf Hf O Hf O Hf O O In Th Th In O O O O In Th O O O O O O O O O Th In", "tags": "1001101011100111000101100011100111001000000110010111100010001011001111101211211111111112221221112222222121112221222121212221111122212112222111221111111111111111111111", "positions_angstrom": [[4.088, 9.191, 11.871], [8.084, 5.656, 6.58], [2.458, 1.23, 7.776], [9.273, 3.129, 11.026], [4.225, 6.117, 9.875], [4.621, 7.228, 5.485], [2.182, 2.865, 9.918], [8.967, 0.831, 7.164], [9.352, 8.864, 11.624], [5.913, 8.124, 10.327], [1.49, 2.029, 11.122], [7.81, 8.662, 6.782], [7.625, 8.585, 8.415], [8.689, 6.143, 10.91], [4.618, 5.466, 11.289], [6.65, 9.254, 9.485], [8.011, 5.58, 8.209], [2.859, 3.557, 5.747], [8.404, 7.239, 6.253], [7.989, 9.62, 12.053], [5.014, 1.647, 7.223], [0.279, 6.485, 12.649], [9.742, 2.939, 18.31], [6.356, 9.006, 6.15], [0.539, 3.223, 7.945], [4.599, 8.04, 7.949], [6.18, 2.804, 11.101], [9.339, 4.014, 9.684], [6.679, 8.81, 12.696], [5.016, 5.669, 5.899], [3.93, 6.607, 8.375], [7.469, 10.177, 10.57], [1.251, 7.421, 9.213], [5.119, 6.692, 12.284], [9.648, 1.973, 6.216], [4.716, 5.544, 7.477], [1.505, 9.115, 12.585], [10.43, 6.488, 8.933], [6.643, 5.344, 5.815], [5.637, 10.237, 8.738], [2.336, 6.854, 8.133], [2.965, 3.714, 7.359], [6.07, 1.26, 8.37], [5.824, 4.376, 11.17], [5.409, 8.211, 11.847], [10.417, 3.417, 6.426], [4.815, 8.59, 6.419], [2.757, 10.068, 12.147], [9.85, 0.458, 8.459], [8.382, 0.316, 13.026], [3.98, 2.988, 14.296], [2.066, 0.486, 10.979], [1.822, 7.215, 10.773], [3.967, 4.629, 5.152], [7.546, 1.38, 7.723], [0.984, 8.976, 9.024], [4.431, 1.642, 13.538], [3.644, 0.997, 6.634], [3.87, 9.921, 6.204], [9.304, 4.615, 6.195], [3.358, 4.778, 11.962], [1.226, 3.705, 5.444], [9.129, 5.608, 9.397], [9.359, 5.712, 12.338], [8.76, 9.914, 6.377], [3.258, 1.998, 5.388], [1.534, 7.478, 12.343], [5.306, 1.946, 12.197], [5.859, 2.228, 9.64], [3.464, 5.398, 15.56], [1.657, 2.625, 12.571], [2.073, 2.758, 8.311], [3.895, 1.849, 17.095], [2.906, 8.478, 21.854], [6.429, 1.344, 19.349], [8.148, 7.398, 20.074], [1.154, 7.363, 22.139], [2.796, 7.141, 17.812], [2.533, 3.978, 18.309], [10.086, 9.694, 15.987], [5.602, -0.225, 18.599], [8.223, 7.838, 15.407], [4.868, 5.213, 18.632], [9.911, 9.328, 18.874], [2.638, 7.35, 15.673], [0.757, 3.778, 17.208], [2.392, 9.438, 15.786], [9.904, 9.95, 23.242], [8.153, 3.548, 23.668], [4.652, 3.547, 23.675], [0.277, 5.273, 18.966], [8.156, 0.742, 23.617], [1.156, 8.802, 23.666], [1.162, 1.703, 17.431], [9.813, 4.129, 12.205], [7.807, 4.932, 19.303], [9.903, 8.478, 21.852], [8.153, 8.8, 23.668], [4.653, 5.991, 23.618], [2.905, 4.698, 23.244], [9.901, 0.701, 21.657], [2.906, 9.947, 23.244], [1.151, 5.992, 23.611], [4.521, 7.319, 20.023], [1.15, 0.743, 23.614], [9.409, 4.098, 19.873], [9.988, 7.364, 19.277], [6.639, 7.621, 17.796], [6.404, 9.948, 23.244], [2.906, 3.228, 21.853], [8.152, 2.112, 22.142], [8.255, 0.708, 17.963], [6.4, 3.229, 21.854], [2.906, 0.701, 21.662], [4.654, 8.799, 23.671], [6.393, 7.317, 15.863], [6.398, 5.952, 21.662], [3.114, 0.64, 13.318], [6.401, 8.48, 21.852], [1.427, 7.439, 20.039], [9.904, 5.95, 21.658], [8.152, 7.363, 22.142], [6.402, 4.697, 23.246], [2.848, 1.845, 18.885], [4.588, 2.07, 19.973], [8.599, 9.218, 17.086], [4.569, 8.04, 15.605], [9.4, 6.182, 15.571], [1.157, 3.55, 23.668], [2.905, 5.951, 21.66], [4.657, 0.742, 23.62], [1.106, 2.046, 20.044], [8.155, 5.989, 23.612], [8.207, 2.689, 16.827], [6.42, 6.382, 19.346], [9.905, 3.226, 21.853], [4.654, 7.361, 22.143], [1.156, 2.112, 22.14], [9.905, 4.698, 23.241], [9.252, 1.626, 15.5], [3.029, 5.764, 19.196], [9.344, 4.385, 16.405], [4.653, 2.111, 22.144], [6.402, 0.703, 21.66], [6.789, 2.719, 15.396], [10.142, 9.984, 10.104], [4.969, 3.84, 16.402], [2.176, 4.505, 13.757], [3.033, 8.744, 19.581], [6.569, 5.422, 16.059], [0.868, 6.172, 15.598], [6.855, 9.812, 16.095], [2.832, -0.121, 18.556], [7.368, 0.811, 14.65], [4.548, 10.2, 16.603], [5.259, 0.666, 14.521], [8.269, 2.187, 20.134], [6.483, 2.761, 17.968], [8.589, 5.85, 13.724], [10.335, 1.862, 10.903], [7.778, 2.633, 11.375], [2.513, 7.032, 13.566], [9.44, 7.216, 17.438], [1.223, 3.198, 15.38], [0.88, 0.773, 15.366], [9.974, 0.885, 19.287]]}, "run_times": ["melt and quench of 2 cells with the learned potential PET-MAD, 64 runs (166 atoms): 2,127 to 7,478 s each on 4 vCPUs (AMD EPYC, Intel Xeon).", "r²SCAN relaxation, 128 runs (166 atoms): 109 to 1,569 s each on 16 vCPUs (AMD EPYC, Intel Xeon).", "HSE06 single point, 4 runs (166 atoms): 486 to 1,029 s each on 16 vCPUs (AMD EPYC, Intel Xeon)."]}